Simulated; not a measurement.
{"formula": "Ti2CSe", "space_group": "P6_3/mmc", "property": "plasma frequency and Fermi velocity", "method": {"name": "r²SCAN", "program": "The DFT code and BoltzTraP2 26.3.1", "known_error": "In our tests on 28 metals, its plasma frequencies missed the measured ones by 13% in the median and were mostly too high, most of all in the magnets Fe and FeSn, at 1.7 and 2.6 times the measured."}, "notes": ["BoltzTraP2 interpolated the bands from 400 irreducible k-points. The sums over the Fermi surface are at 300 K, without spin–orbit coupling. The plasma frequency is Drude's, unscreened. All electrons are taken to have one mean free path λ, which isn't calculated. Correlations that make electrons heavier are left out."], "structure": {"cell": {"a": 3.264, "c": 11.636}, "sites": [["Ti", "4f", "1/3", "2/3", 0.5933], ["C", "2a", 0, 0, 0], ["Se", "2c", "1/3", "2/3", 0.25]], "relaxed_in": "r²SCAN", "starting_structure": "a calculated one, made by putting other elements into a structure from the Materials Project or the Crystallography Open Database and relaxing it with the learned potential PET-OMat"}, "values": {"plasma_frequency_eV": 2.71, "rms_fermi_velocity_1e5_m_per_s": 3.65, "resistivity_times_mean_free_path_1e-16_ohm_m2": 28.9, "lowest_plasma_frequency_eV": 2.57, "highest_plasma_frequency_eV": 2.77, "resistivity_times_mean_free_path_along_best_axis_1e-16_ohm_m2": 26.6, "resistivity_times_mean_free_path_along_worst_axis_1e-16_ohm_m2": 35.2}, "ground_state": {"method": "r²SCAN", "program": "dft", "energy_above_hull_meV_per_atom": 0, "magnetic_order": "none"}, "notes_on_the_results": {"notes": ["The plasma frequency is 2.77 eV in the ab plane and 2.57 along c, with a root mean square of 2.71. On their own k-mesh, these sums have 0.28 states per eV and atom at the Fermi level.", "The resistivity times λ is 26.6 × 10⁻¹⁶ Ω m² in the ab plane and 35.2 along c, with a harmonic mean of 28.9."]}, "run_times": {"this_property": ["r²SCAN single point with band energies, 2 runs (8 atoms, 576 k-points): 12 s (bands at 72 k-points) and 23 s (bands at 176 k-points) on 4 vCPUs (AMD EPYC).", "r²SCAN single point with band energies, 3 runs (8 atoms, 576 k-points): from 10 s (bands at 400 k-points) to 11 s (bands at 320 k-points) on 16 vCPUs (AMD EPYC), summing to 31 s.", "BoltzTraP2, band interpolation and Boltzmann transport, 3 runs (8 atoms, 7 bands): from 4 s (72 irreducible k-points) to 5 s (400 irreducible k-points) on 4 vCPUs (Intel Xeon), summing to 13 s.", "Together these used 11 vCPU-minutes."]}}